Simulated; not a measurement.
{"formula": "Ba2Pd17", "space_group": "R-3m", "property": "optical response and colour of a metal", "method": {"name": "r²SCAN", "program": "dft", "known_error": "In our tests on 21 metals, its reflectance near 633 nm missed the measured one by 4 percentage points in the median, but by 19 to 28 in copper, TiN and AuAl₂, and in an earlier test by 38 in VN."}, "notes": ["The spectrum is that of independent particles, without local fields or spin–orbit coupling. The free electrons' damping isn't calculated, but taken as 0.1 eV. The transitions between bands are smeared by 0.1 eV, and their lifetimes, which would smooth peaks and dips, are left out.", "A reflectance is a flat surface's at normal incidence, and the colour is that of its mirror reflection in daylight. They and ε are means over polarisations. The film is free-standing and has that mean ε, and the sunlight is AM1.5G. The sphere is far smaller than the wavelength, and a value for a range is a mean over photon energy.", "The lowest plasmon is taken as the first energy at which ε₁ rises through zero with an ε₂ under 2, or under 5 if that zero is sharp. The strongest peak of energy loss can lie far higher."], "structure": {"cell": {"a": 9.274, "c": 13.51}, "sites": [["Ba", "6c", 0, 0, 0.3403], ["Pd", "6c", 0, 0, 0.0989], ["Pd", "9d", 0.5, 0, 0.5], ["Pd", "18f", 0.2924, 0, 0], ["Pd", "18h", 0.1664, 0.8336, 0.1783]], "relaxed_in": "r²SCAN", "starting_structure": "a calculated one from the Alexandria database"}, "values": {"unscreened_plasma_energy_of_free_electrons_eV": 2.43, "least_unscreened_plasma_energy_over_polarisations_eV": 2.31, "polarisation_of_plasmon_and_onset": "none, as they are those of the mean ε", "lowest_plasmon_eV": 7.67, "interband_onset_eV": null, "reflectance_percent": {"450 nm": 51, "550 nm": 57, "633 nm": 61, "650 nm": 62}, "permittivity_at_633_nm": {"ε1": -7.7, "ε2": 18}, "interband_ε2": {"0.5 eV": 93, "0.75 eV": 58, "1 eV": 41, "1.25 eV": 31, "1.5 eV": 25, "2 eV": 17, "3 eV": 11, "5 eV": 5.6}, "plasmonic_quality_−ε1/ε2_at_633_nm": 0.44, "colour_CIELAB": {"L*": 80, "a*": 1, "b*": 6, "C*": 6}, "sunlight_absorbed_by_an_opaque_piece_percent": 37, "daylight_through_a_10_nm_film_percent": 28, "width_of_hyperbolic_range_eV": 0.0, "absorption_of_a_small_sphere_in_water_um2_per_um3": {"400 to 700 nm": 20, "700 to 1350 nm": 4.9}, "mean_interband_ε2_from_800_to_2500_nm": 45}, "ground_state": {"method": "r²SCAN", "program": "dft", "energy_above_hull_meV_per_atom": 23, "magnetic_order": "none"}, "notes_on_the_results": {"notes": ["The free electrons' plasma energy is 2.43 eV (2.5 across c and 2.3 along c). With the transitions between bands, the lowest plasmon lies at 7.67 eV, where the mean ε₁ rises through zero and ε₂, with the free electrons' part, is 1.8. By axis, the lowest plasmons are: 7.72 eV across c and 7.56 eV along c.", "The mean ε₂ of the transitions between bands is already over 1 at 0.3 eV, the lowest energy that is looked at, so no onset is given. A clear window, in which it stays under 1 just above the plasmon, is looked for only where the plasmon lies under 5 eV.", "At 633 nm, depending on the polarisation, it reflects 60% across c and 65% along c, a contrast of 5 points.", "The absorption of a small sphere of it in water has no strong, clear peak between 0.5 and 5 eV, but rises to 96 μm² per μm³ by 5 eV. The sphere's plasmon needs ε₁ near −3.5 and a small ε₂.", "From 7.57 eV to 7.71 eV, ε₁ is negative for one polarisation and positive for another. But to count as hyperbolic it has to be larger in size than ε₂ in both, and no such range is 0.05 eV wide. Within that stretch it comes nearest at 7.64 eV, where ε is −0.08 + 1.8i across c and 0.07 + 1.7i along c."]}, "run_times": {"this_property": ["r²SCAN single point with independent-particle optics (19 atoms, 200 k-points, 358 bands, k·p interpolation between the k-points): 7.8 min on 4 vCPUs (Intel Xeon)."]}}